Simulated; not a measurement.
{"formula": "Ga3AlP4", "space_group": "P-43m", "property": "a dopant's or impurity's charge states, levels and formation energy", "of": {"defect": "W on Al's site"}, "series": ["Guests on Al's site in Ga3AlP4 (P-43m)", "W on Al's site in different crystals"], "results": {"r²SCAN": {"method": {"name": "r²SCAN supercell at one k-point, searched from several starting structures in PBEsol, corrected for its size, and set against HSE06's band edges, with the energies of the states that are stable or nearly so from a larger supercell of 96 atoms", "program": "VASP 6.6.1 for the supercells and the alignment of the band edges, and our DFT code for the host's permittivities, gap in HSE06 and competing phases, with our own scripts for the search, the relaxations and the size correction", "known_error": "As it's run here, against 33 measured levels of 4d and 5d metals on a site (21 in Si or Ge), this method was 0.18 eV off on average, or 14% of the gap (35% at worst), and mostly too high, where guessing mid-gap is 26% off. Any that it didn't find in the gap (5) count as at its edge. That passed our mark. The tests of the method as it's run here weren't blind: the calculation, and our rules for which values count, were refined after results on those cases had been seen, though nothing was fitted to them. Formation energies were checked only for 8 interstitial 3d metals in Si, and were 0.43 eV (16%) from measured ones on average, and mostly too low.", "formation_energies": "They are VASP's, all lowered by 0.08 eV, which is our DFT code's difference from it on single points at a charge of +1, each with its own elements. That is because VASP's PAW files here are lighter."}, "values": {"host_band_gap_in_HSE06_eV": 2.29, "stable_charges": [1, 0, -1], "transition_levels": [{"charges": "+1/0", "above_valence_band_eV": 1.18, "below_conduction_band_eV": 1.1}, {"charges": "0/-1", "above_valence_band_eV": 1.61, "below_conduction_band_eV": 0.67}], "formation_energy_with_fermi_level_at_valence_band_top_eV": {"+2": 1.78, "+1": 1.71, "0": 2.89, "-1": 4.5, "-2": 7.09, "-3": 9.9}, "formation_energy_with_fermi_level_in_mid_gap_eV": 2.85, "growth_for_these_energies": {"favours_the_defect": "most", "chemical_potentials_from_elements_at_0_K_eV": {"W": 0.0, "Al": -0.65}, "in_equilibrium_with": ["solid WP (structure by analogy)", "solid AlP from the Materials Project"]}, "unpaired_electrons": {"+1": 2, "0": 1, "-1": 0}, "capture_of_a_carrier": {"charge_before": 0, "captures": "hole", "zero_phonon_line_eV": 1.18, "relaxation_energy_eV": 0.08, "mean_phonon_energy_meV": null, "huang_rhys_factor": null, "classical_barrier_to_nonradiative_capture_eV": null, "emission_peak_if_radiative_eV": 1.1, "emission_width_at_300_K_eV": 0.15}}, "bader_charges": {"method": "Bader's partition of r²SCAN's density in our DFT code, on VASP's structures and spins, in units of e. They are usually much smaller than formal charges.", "by_the_cell's_charge": {"+1": {"guest": 1.16, "atom_that_it_replaces": 2.21, "nearest_neighbours": [{"element": "P", "count": 4, "mean_charge": -0.9, "in_the_perfect_crystal": -1.24}]}, "0": {"guest": 1.03, "atom_that_it_replaces": 2.21, "nearest_neighbours": [{"element": "P", "count": 4, "mean_charge": -0.91, "in_the_perfect_crystal": -1.24}]}, "−1": {"guest": 0.89, "atom_that_it_replaces": 2.21, "nearest_neighbours": [{"element": "P", "count": 4, "mean_charge": -0.9, "in_the_perfect_crystal": -1.24}]}}}, "second_code": {"method": "Our DFT code repeated the stable states in r²SCAN as single points on VASP's structures and spins, with its own PAW files and its own energies of the elements. It then searched each for a lower electronic state, with the spin free and the atoms held. The structures, the band edges, any change in a larger supercell and any hydrogen-like estimate are taken from the first calculation, so those aren't checked.", "levels_above_valence_band": {"(+1/0)": {"VASP_eV": 1.18, "dft_eV": 1.19, "difference_as_percent_of_the_gap": 0.3}, "(0/−1)": {"VASP_eV": 1.61, "dft_eV": 1.62, "difference_as_percent_of_the_gap": 0.3}}, "formation_energy_from_the_elements_in_mid_gap": {"VASP_eV": 3.58, "dft_eV": 3.5, "difference_as_percent": -2.3}, "search_by_charge": {"+1": "It found no state more than 0.05 eV lower.", "0": "It found no state more than 0.05 eV lower.", "−1": "It found no state more than 0.05 eV lower."}}, "g0w0": {"method": "Our DFT code ran G₀W₀ from r²SCAN, without spin–orbit coupling, on the host's own cell, with a k-mesh of 3×3×3, and on the defect's closed shells, with the supercell's 48 sites and one k-point. A closed shell's quasiparticle gives the level with the atoms held, and our own code corrects that for the cell's size, taking its charge as a point. VASP's energy of the relaxation that follows is added where an electron leaves, and subtracted where one arrives. A level that takes several electrons at once is the mean of its steps. These levels weren't converged in the cell's size or checked against measurements, and a d or f level can depend strongly on the functional from which G₀W₀ starts.", "host's_gap_eV": 2.5, "levels": {"(0/−1)": {"r²SCAN's_level_as_percent_of_HSE06's_gap": 71, "G₀W₀'s_level_above_its_valence_band_eV": 1.82, "as_percent_of_its_gap": 73, "steps": [{"from_charge": -1, "to_charge": 0, "G₀W₀'s_level_with_the_atoms_held_eV": 1.79, "r²SCAN's_relaxation_energy_eV": 0.09, "change_in_a_larger_supercell_eV": -0.06}]}}}}, "HSE06": {"method": {"name": "HSE06 supercell at one k-point, with the atoms relaxed from where r²SCAN left them after a search in PBEsol, and corrected for its size, with r²SCAN's changes of energy in a larger supercell of 96 atoms", "program": "Our DFT code, after the semilocal runs in VASP 6.6.1, with our own scripts for the search, the relaxations and the size correction", "known_error": "As it's run here, against 33 measured levels of 4d and 5d metals on a site (21 in Si or Ge), this method was 0.12 eV off on average, or 10% of the gap (32% at worst), and mostly too high, where guessing mid-gap is 26% off. Any that it didn't find in the gap (6) count as at its edge. That passed our mark. The tests of the method as it's run here weren't blind: the calculation, and our rules for which values count, were refined after results on those cases had been seen, though nothing was fitted to them."}, "values": {"host_band_gap_eV": 2.29, "stable_charges": [1, 0, -1], "transition_levels": [{"charges": "+1/0", "above_valence_band_eV": 1.18, "below_conduction_band_eV": 1.11}, {"charges": "0/-1", "above_valence_band_eV": 1.69, "below_conduction_band_eV": 0.6}], "capture_of_a_carrier": {"charge_before": 0, "captures": "hole", "zero_phonon_line_eV": 1.18, "relaxation_energy_eV": 0.08, "mean_phonon_energy_meV": null, "huang_rhys_factor": null, "classical_barrier_to_nonradiative_capture_eV": null, "emission_peak_if_radiative_eV": 1.09, "emission_width_at_300_K_eV": 0.15}}}, "DD-RSH-CAM": {"method": {"name": "DD-RSH-CAM supercell at one k-point, with the atoms relaxed from where r²SCAN left them after a search in PBEsol, and corrected for its size, with r²SCAN's changes of energy in a larger supercell of 96 atoms", "program": "Our DFT code, after the semilocal runs in VASP 6.6.1, with our own scripts for the search, the relaxations and the size correction", "known_error": "As it's run here, against 31 measured levels of 4d and 5d metals on a site (21 in Si or Ge), this method was 0.17 eV off on average, or 13% of the gap (32% at worst), and mostly too high, where guessing mid-gap is 25% off. Any that it didn't find in the gap (6) count as at its edge. That passed our mark. It gave no value for 2 more. The tests of the method as it's run here weren't blind: the calculation, and our rules for which values count, were refined after results on those cases had been seen, though nothing was fitted to them."}, "values": {"host_band_gap_eV": 2.37, "stable_charges": [1, 0, -1], "transition_levels": [{"charges": "+1/0", "above_valence_band_eV": 1.29, "below_conduction_band_eV": 1.08}, {"charges": "0/-1", "above_valence_band_eV": 1.77, "below_conduction_band_eV": 0.6}], "capture_of_a_carrier": {"charge_before": 0, "captures": "hole", "zero_phonon_line_eV": 1.29, "relaxation_energy_eV": 0.09, "mean_phonon_energy_meV": null, "huang_rhys_factor": null, "classical_barrier_to_nonradiative_capture_eV": null, "emission_peak_if_radiative_eV": 1.2, "emission_width_at_300_K_eV": 0.16}}}}, "formation_energy_from_the_elements_in_mid_gap": {"about": "The guest comes from its element at 0 K, and any atom that it replaces returns to its own, so no compound limits their chemical potentials. The Fermi level is in the middle of HSE06's gap, and each method has its own lowest charge there. The elements have r²SCAN's structures and magnetic orders in each method, but for weak moments and moves worth under 0.05 eV, and any change that r²SCAN found in a larger supercell is added in each. Unless it's noted otherwise, the r²SCAN and rev-vdW-DF2 values are VASP's, shifted by our DFT code's difference from it on single points in r²SCAN. The HSE06 value comes from the same code and supercells as its levels, with no dispersion forces. The rev-vdW-DF2 value comes from single points in VASP on r²SCAN's structures and spins, at each charge within 0.5 eV of the lowest in r²SCAN. HSE06's and rev-vdW-DF2's formation energies haven't been checked against measurements. The charge in mid-gap is +1 in r²SCAN, +1 in HSE06, 0 in rev-vdW-DF2. HSE06's value rests on elemental W, and a hybrid is poorly suited to a metal with partly filled d bands.", "r²SCAN": {"program": "VASP, shifted towards our DFT code", "charge": 1, "energy_eV": 3.5}, "HSE06": {"program": "our DFT code", "charge": 1, "energy_eV": 3.69, "by_charge_with_fermi_level_at_valence_band_top_eV": {"+1": 2.55, "0": 3.73, "−1": 5.41}}, "rev-vdW-DF2": {"program": "VASP, shifted towards our DFT code", "charge": 0, "energy_eV": 3.62}, "agreement": {"on_the_sign": "they agree", "spread_eV": 0.19, "spread_as_percent_of_the_mean_size": 5}}, "explaining_quantities": {"about": "These are for the first supercell, and the charges that came out stable, except those whose energy is only an estimate. Each functional relaxes from the last one's structure, and stops once it's predicted to gain under 8 meV more (16 in r²SCAN, after its first step), so distances may be a few hundredths of an Å off its own minimum, or still the last one's. One k-point can split bonds that should be equal, by as much as 6% for a soft centre in a narrow gap, and so a splitting of that size doesn't show a real distortion. A guest's move off its site may be false too. Orbitals are Kohn–Sham ones at the supercell's one k-point, which misses the band edges, and count from that functional's own valence-band top with no correction for the cell's charge, so they aren't transition levels. The nearest atoms needn't all be bonded.", "host_band_edges_on_r²SCAN's_structure_with_the_mean_potentials_aligned": {"r²SCAN": {"valence_band_top_eV": 0.0, "conduction_band_bottom_eV": 1.89}, "HSE06": {"valence_band_top_eV": -0.26, "conduction_band_bottom_eV": 2.03}}, "host_static_permittivity_in_r²SCAN_principal_values": [10.9, 10.9, 10.9], "r²SCAN": {"moments_and_shares": "within VASP's atomic spheres", "nearest_atoms_of_the_replaced_atom_Å": {"P": [2.36, 2.36, 2.36, 2.36]}, "by_charge": {"+1": {"nearest_atoms_Å": {"P": [2.37, 2.37, 2.37, 2.37]}, "guest_off_its_site_Å": 0.01, "largest_move_of_a_host_atom_Å": 0.05, "the_cell's_moment_μB": 2, "moment_on_the_guest_μB": 1.47, "highest_filled_orbital": {"eV": -0.09, "percent_on_the_guest": 58}, "lowest_empty_orbital": {"eV": 1.16, "percent_on_the_guest": 69}}, "0": {"nearest_atoms_Å": {"P": [2.35, 2.35, 2.36, 2.36]}, "guest_off_its_site_Å": 0.01, "largest_move_of_a_host_atom_Å": 0.02, "the_cell's_moment_μB": 1, "moment_on_the_guest_μB": 0.75, "highest_filled_orbital": {"eV": 0.99, "percent_on_the_guest": 70}, "lowest_empty_orbital": {"eV": 1.4, "percent_on_the_guest": 70}}, "-1": {"no_atom_moved_in_this_functional": true, "nearest_atoms_Å": {"P": [2.32, 2.32, 2.32, 2.33]}, "guest_off_its_site_Å": 0.01, "largest_move_of_a_host_atom_Å": 0.05, "the_cell's_moment_μB": 0, "highest_filled_orbital": {"eV": 1.2, "percent_on_the_guest": 69}, "lowest_empty_orbital": {"eV": 2.0, "percent_on_the_guest": 36}}}}, "HSE06": {"moments_and_shares": "Hirshfeld's and Voronoi's, in our DFT code", "nearest_atoms_of_the_replaced_atom_Å": {"P": [2.36, 2.36, 2.36, 2.36]}, "by_charge": {"+1": {"no_atom_moved_in_this_functional": true, "nearest_atoms_Å": {"P": [2.37, 2.37, 2.37, 2.37]}, "guest_off_its_site_Å": 0.01, "largest_move_of_a_host_atom_Å": 0.05, "the_cell's_moment_μB": 2, "moment_on_the_guest_μB": 1.43, "highest_filled_orbital": {"eV": -0.17, "percent_on_the_guest": 36}, "lowest_empty_orbital": {"eV": 1.7, "percent_on_the_guest": 44}}, "0": {"no_atom_moved_in_this_functional": true, "nearest_atoms_Å": {"P": [2.35, 2.35, 2.36, 2.36]}, "guest_off_its_site_Å": 0.01, "largest_move_of_a_host_atom_Å": 0.02, "the_cell's_moment_μB": 1, "moment_on_the_guest_μB": 0.71, "highest_filled_orbital": {"eV": 0.93, "percent_on_the_guest": 48}, "lowest_empty_orbital": {"eV": 2.01, "percent_on_the_guest": 42}}, "-1": {"nearest_atoms_Å": {"P": [2.34, 2.34, 2.34, 2.35]}, "guest_off_its_site_Å": 0.01, "largest_move_of_a_host_atom_Å": 0.03, "the_cell's_moment_μB": 0, "highest_filled_orbital": {"eV": 1.22, "percent_on_the_guest": 48}, "lowest_empty_orbital": {"eV": 2.47, "percent_on_the_guest": 14}}}}, "DD-RSH-CAM": {"moments_and_shares": "Hirshfeld's and Voronoi's, in our DFT code", "nearest_atoms_of_the_replaced_atom_Å": {"P": [2.35, 2.35, 2.35, 2.35]}, "by_charge": {"+1": {"no_atom_moved_in_this_functional": true, "nearest_atoms_Å": {"P": [2.36, 2.36, 2.36, 2.36]}, "guest_off_its_site_Å": 0.01, "largest_move_of_a_host_atom_Å": 0.05, "the_cell's_moment_μB": 2, "moment_on_the_guest_μB": 1.45, "highest_filled_orbital": {"eV": -0.23, "percent_on_the_guest": 33}, "lowest_empty_orbital": {"eV": 1.88, "percent_on_the_guest": 42}}, "0": {"nearest_atoms_Å": {"P": [2.35, 2.35, 2.35, 2.35]}, "guest_off_its_site_Å": 0.01, "largest_move_of_a_host_atom_Å": 0.02, "the_cell's_moment_μB": 1, "moment_on_the_guest_μB": 0.74, "highest_filled_orbital": {"eV": 0.94, "percent_on_the_guest": 48}, "lowest_empty_orbital": {"eV": 2.17, "percent_on_the_guest": 41}}, "-1": {"nearest_atoms_Å": {"P": [2.34, 2.34, 2.34, 2.34]}, "guest_off_its_site_Å": 0.01, "largest_move_of_a_host_atom_Å": 0.02, "the_cell's_moment_μB": 0, "highest_filled_orbital": {"eV": 1.2, "percent_on_the_guest": 48}, "lowest_empty_orbital": {"eV": 2.6, "percent_on_the_guest": 13}}}}}, "structure": {"host": {"relaxed_in": "r²SCAN", "relaxed_by": "our DFT code", "cell": {"a": 5.459}, "sites": [["Ga", "3c", 0, 0.5, 0.5], ["Al", "1a", 0, 0, 0], ["P", "4e", 0.25, 0.25, 0.25]], "starting_structure": "an ordered model of a disordered alloy, made by putting other elements into a structure from the Materials Project or the Crystallography Open Database and relaxing it with the learned potential PET-OMat"}, "defect_in_r²SCAN": {"supercell_vectors_Å": [[-5.459, -5.459, 5.459], [-5.459, 5.459, 5.459], [-5.459, 0.0, -10.919]], "the_16_nearest_atoms_from_the_guest_by_charge_Å": {"+1": [["P", 1.37, 1.37, 1.37], ["P", -1.36, 1.37, -1.37], ["P", 1.37, -1.37, -1.37], ["P", -1.37, -1.38, 1.36], ["Ga", -2.74, 0.02, 2.75], ["Ga", 0.04, -2.75, 2.74], ["Ga", -0.02, 2.75, 2.75], ["Ga", -2.74, -2.76, -0.04], ["Ga", 2.75, -0.03, 2.74], ["Ga", -2.74, -0.03, -2.75], ["Ga", -2.75, 2.75, 0.02], ["Ga", -0.03, -2.75, -2.75], ["Ga", 2.75, -2.76, 0.03], ["Ga", 0.03, 2.75, -2.76], ["Ga", 2.75, 0.02, -2.75], ["Ga", 2.76, 2.75, -0.03]], "0": [["P", 1.36, 1.36, 1.35], ["P", -1.36, 1.36, -1.36], ["P", 1.36, -1.37, -1.35], ["P", -1.36, -1.37, 1.36], ["Ga", -2.73, 0.02, 2.73], ["Ga", -2.73, -0.02, -2.74], ["Ga", 2.74, -0.03, 2.73], ["Ga", 2.74, 0.02, -2.74], ["Ga", 0.0, 2.74, 2.73], ["Ga", 0.01, -2.75, 2.73], ["Ga", 0.01, 2.74, -2.74], ["Ga", 0.0, -2.75, -2.74], ["Ga", -2.74, 2.75, 0.0], ["Ga", -2.73, -2.75, -0.01], ["Ga", 2.74, 2.75, -0.01], ["Ga", 2.74, -2.75, 0.0]], "-1": [["P", 1.34, 1.35, 1.33], ["P", -1.34, 1.34, -1.34], ["P", 1.35, -1.33, -1.35], ["P", -1.35, -1.34, 1.35], ["Ga", 2.73, 0.01, 2.72], ["Ga", -2.72, 0.01, -2.73], ["Ga", -2.73, -2.73, 0.01], ["Ga", -0.01, -2.73, 2.73], ["Ga", 2.73, -2.72, -0.02], ["Ga", 0.01, -2.72, -2.73], ["Ga", 0.01, 2.74, 2.72], ["Ga", -2.72, 2.74, -0.01], ["Ga", -2.73, 0.01, 2.73], ["Ga", 0.0, 2.74, -2.72], ["Ga", 2.73, 2.74, 0.0], ["Ga", 2.73, 0.01, -2.74]]}}}, "notes": {"on all the methods": ["Charges from +3 to −3 were calculated, in a supercell of 48 atoms whose images lie 9.5 Å apart. There, at one mean-value k-point, away from Γ, VASP relaxed 46 defect structures with PBEsol, and then, with r²SCAN, the best at each charge that the defect held. A relaxation stops, often at its first step in the second functional, once it is predicted to gain under 4 meV more in the first or 8 meV in the second (16 after its first step), and that gain is counted. One that runs out of steps may have up to 50 meV left. The size correction (after Kumagai and Oba) uses a static permittivity of 10.9. Of the structures in PBEsol, 20 began from random distortions, at charges of +2, +1, 0, −1 and −2. Where PBEsol left other forms near the best there, the lowest few were relaxed in r²SCAN too. That stage found no clearly lower state that is counted.", "Only the nearest neighbours are listed, so longer bonds may be left out.", "Every value leaves out spin–orbit coupling, which in r²SCAN narrows the host's gap by 0.02 eV (1%). It is strong in the 5d shell of W, so any level or spin that involves that shell is less sure.", "The host was relaxed with its symmetry kept. On a coarser k-mesh that both codes took, VASP's gap with the supercell's PAW files differs from our DFT code's in HSE06 by +0.000 eV (+0.0%), and in DD-RSH-CAM by +0.007 eV (+0.3%).", "DD-RSH-CAM's share of exact exchange comes from the electronic permittivity in r²SCAN, and wasn't made self-consistent. Fitted to the screening in the random-phase approximation on r²SCAN's bands, its inverse range is 1.25 Å⁻¹.", "The search can still miss a lower structure. In 91 settled defects of a random sample, twelve further random starting structures at each charge that they held lowered the least energy at some Fermi level by over 0.1 eV in 11, in r²SCAN's first supercell. The median of those falls was 0.4 eV (17% of the gap), and the largest 1.9 eV. Counting unstable charges too, 27 of 424 states fell by over 0.1 eV. This record's values include no such further random structures.", "To scale any error here, 0.1 eV is 4.4% of this crystal's gap in HSE06. The tests and other runs of ours that the methods' notes cite mostly used earlier builds of the programs."], "on r²SCAN": ["Aligned by the mean electrostatic potential, HSE06's valence-band top lies 0.26 eV below r²SCAN's, and its conduction-band bottom 0.14 eV above r²SCAN's, whose gap is 1.89 eV with the supercell's settings. Unless it is said below, a deep level stays put while those edges move, so its depth changes by that edge's shift.", "With r²SCAN, VASP also relaxed the states that are stable or nearly so in a larger supercell, of 96 atoms whose images lie 13.4 Å apart, and corrected them likewise. That changed their energies by −0.14 eV at +2, −0.10 eV at +1, −0.09 eV at 0, −0.15 eV at −1 and −0.11 eV at −2. The results include those changes, while the structures and the relaxation that follows a capture are the first cell's. Any other charge takes the change of the nearest one that was repeated. Counting from the valence-band top, the first cell alone gave (+1/0) at 1.18 eV; (0/−1) at 1.68 eV.", "At a charge of +1, with two unpaired electrons and 78% of the atoms' spin on one W, it has 4 P at 2.37 Å, where Al had 4 P at 2.36 Å. At a charge of 0, with one unpaired electron and 78% of the atoms' spin on one W, it has 4 P at 2.36 Å, where Al had 4 P at 2.36 Å. At a charge of −1, it has 4 P at 2.32 Å, where Al had 4 P at 2.36 Å.", "These energies put the crystal 3 meV per atom above its competing phases of other formulas, which is within the functional's error, so it is taken as level with them, which narrows the chemical potentials' range or fixes them.", "At a charge of 0 the defect can capture a hole from the valence-band top, which frees 1.18 eV. The atoms then move, by 0.9 amu^½ Å in mass-weighted distance, and give 0.08 eV to phonons, so the emission peaks at 1.10 eV. Of that relaxation, 0.05 eV is the correction for the cell's size, mostly for the ions' polarisation beyond it. The motion and its forces are only those within the cell. They relax too little within the cell for the phonons' energy to be told from noise, but by a classical estimate the band is 0.15 eV wide at half its height at 300 K. As it came, that energy is 32 meV, for a Huang–Rhys factor of 2.6, which is only for information. The two states' parabolas cross 3.6 eV up, which is the classical barrier to capture without light. Any error in HSE06's gap passes into these energies. This isn't the light of a transition within W's own d or f shells, which wasn't calculated. With so little relaxation the barrier can't be told from noise either. In our tests of an earlier version of this method in GaN, emission peaks were 0.15 to 0.9 eV too low, or 4 to 26% of its gap.", "Where W has a partly filled d or f shell, its levels are less sure, since r²SCAN misplaces such a shell.", "The chemical potentials rest on energies at 0 K in r²SCAN, by our DFT code, of the elements, the host and any competing phases, each relaxed within its symmetry and searched for lower magnetic states in small cells. Those phases were picked from lists of known and predicted crystals by earlier calculations and learned potentials' estimates, so one may have been missed. Unmeasured cells that seem to be only the host with a little of the guest weren't counted.", "The formation energy depends only on the difference between the two chemical potentials, and other pairs may give the same."], "on HSE06": ["Our DFT code then relaxed the perfect cell and ten of the defect's structures in HSE06, on the same lattice. The perfect cell's atoms hardly moved. The valence-band top and the gap of 2.29 eV are HSE06's by our DFT code for the crystal's own cell, whose atoms were relaxed likewise, but on a k-mesh and with its symmetry kept. That hardly changed the gap.", "At each structure's end our DFT code searched for a lower electronic state, with the net spin free. The atoms were held in that search, so it can miss a state that is lower only once they have moved. For the states that count it found none more than 0.03 eV lower.", "With r²SCAN, VASP also relaxed the states that are stable or nearly so in a larger supercell, of 96 atoms whose images lie 13.4 Å apart, and corrected them likewise. That changed their energies by −0.14 eV at +2, −0.10 eV at +1, −0.09 eV at 0, −0.15 eV at −1 and −0.11 eV at −2. HSE06 wasn't run in that cell, and its energies at those charges are given the same changes. Any other charge takes the change of the nearest one that was repeated.", "As the Fermi level rises through the gap, the defect's charge goes from +1 to 0, then −1. (+1/0) lies 1.18 eV above the valence-band top and 1.11 eV below the conduction-band bottom. (0/−1) lies 1.69 eV above the valence-band top and 0.60 eV below the conduction-band bottom.", "Counting from the valence-band top, the study from r²SCAN's energies, in the same gap, has (+1/0) at 1.18 eV; (0/−1) at 1.61 eV.", "At a charge of +1, with two unpaired electrons and 72% of the atoms' spin on one W, it has 4 P at 2.37 Å, where Al had 4 P at 2.36 Å. At a charge of 0, with one unpaired electron and 71% of the atoms' spin on one W, it has 4 P at 2.36 Å, where Al had 4 P at 2.36 Å. At a charge of −1, it has 4 P at 2.34 Å, where Al had 4 P at 2.36 Å.", "The defect's own relaxation in HSE06 gained 0.01 eV at +3, 0.01 eV at +2, 0.00 eV at +1, 0.00 eV at 0, 0.01 eV at −1, 0.00 eV at −2 and 0.01 eV at −3.", "At a charge of 0 the defect can capture a hole from the valence-band top, which frees 1.18 eV. The atoms then move, by 0.9 amu^½ Å in mass-weighted distance, and give 0.08 eV to phonons, so the emission peaks at 1.09 eV. Of that relaxation, 0.04 eV is the correction for the cell's size, mostly for the ions' polarisation beyond it. The motion and its forces are only those within the cell. They relax too little within the cell for the phonons' energy to be told from noise, but by a classical estimate the band is 0.15 eV wide at half its height at 300 K. As it came, that energy is 31 meV, for a Huang–Rhys factor of 2.6, which is only for information. The two states' parabolas cross 3.6 eV up, which is the classical barrier to capture without light. Any error in HSE06's gap passes into these energies. This isn't the light of a transition within W's own d or f shells, which wasn't calculated. With so little relaxation the barrier can't be told from noise either. This hybrid's light, as it's calculated here, wasn't checked against measurement.", "Where W has a partly filled d or f shell, its levels are less sure, since its starting structures and spins come from semilocal functionals, and a hybrid too can misplace such a shell."], "on DD-RSH-CAM": ["Our DFT code then relaxed the perfect cell and ten of the defect's structures in DD-RSH-CAM, on the same lattice. The perfect cell's atoms moved by up to 0.01 Å, which gained 0.01 eV, and the defect's structures were given the same moves beforehand. The valence-band top and the gap of 2.38 eV are DD-RSH-CAM's by our DFT code for the crystal's own cell, whose atoms were relaxed likewise, but on a k-mesh and with its symmetry kept. That widened the gap by 0.01 eV. DD-RSH-CAM's share of exact exchange falls from 100% at short range to 11% at long range, which is the inverse of the crystal's electronic permittivity, and is half way between at 0.4 Å.", "At each structure's end our DFT code searched for a lower electronic state, with the net spin free. The atoms were held in that search, so it can miss a state that is lower only once they have moved. For the states that count it found none more than 0.03 eV lower.", "With r²SCAN, VASP also relaxed the states that are stable or nearly so in a larger supercell, of 96 atoms whose images lie 13.4 Å apart, and corrected them likewise. That changed their energies by −0.14 eV at +2, −0.10 eV at +1, −0.09 eV at 0, −0.15 eV at −1 and −0.11 eV at −2. DD-RSH-CAM wasn't run in that cell, and its energies at those charges are given the same changes. Any other charge takes the change of the nearest one that was repeated.", "As the Fermi level rises through the gap, the defect's charge goes from +1 to 0, then −1. (+1/0) lies 1.29 eV above the valence-band top and 1.08 eV below the conduction-band bottom. (0/−1) lies 1.77 eV above the valence-band top and 0.60 eV below the conduction-band bottom.", "Counting from the valence-band top, the study from r²SCAN's energies, in HSE06's gap of 2.3 eV, has (+1/0) at 1.18 eV; (0/−1) at 1.61 eV. That puts (+1/0) 1.11 eV and (0/−1) 0.67 eV below HSE06's conduction-band bottom.", "At a charge of +1, with two unpaired electrons and 73% of the atoms' spin on one W, it has 4 P at 2.36 Å, where Al had 4 P at 2.35 Å. At a charge of 0, with one unpaired electron and 73% of the atoms' spin on one W, it has 4 P at 2.35 Å, where Al had 4 P at 2.35 Å. At a charge of −1, it has 4 P at 2.34 Å, where Al had 4 P at 2.35 Å.", "The defect's own relaxation in DD-RSH-CAM gained 0.01 eV at +3, 0.01 eV at +2, 0.00 eV at +1, 0.00 eV at 0, 0.02 eV at −1, 0.01 eV at −2 and 0.01 eV at −3.", "At a charge of 0 the defect can capture a hole from the valence-band top, which frees 1.29 eV. The atoms then move, by 1.0 amu^½ Å in mass-weighted distance, and give 0.09 eV to phonons, so the emission peaks at 1.20 eV. Of that relaxation, 0.04 eV is the correction for the cell's size, mostly for the ions' polarisation beyond it. The motion and its forces are only those within the cell. They relax too little within the cell for the phonons' energy to be told from noise, but by a classical estimate the band is 0.16 eV wide at half its height at 300 K. As it came, that energy is 29 meV, for a Huang–Rhys factor of 3.1, which is only for information. The two states' parabolas cross 4.0 eV up, which is the classical barrier to capture without light. Any error in DD-RSH-CAM's gap passes into these energies. This isn't the light of a transition within W's own d or f shells, which wasn't calculated. With so little relaxation the barrier can't be told from noise either. This hybrid's light, as it's calculated here, wasn't checked against measurement.", "Where W has a partly filled d or f shell, its levels are less sure, since its starting structures and spins come from semilocal functionals, and a hybrid too can misplace such a shell."]}, "run_times": ["HSE06 single point, with a search for lower states, in our DFT code, 2 runs (48 atoms): 89 to 130 s each on 8 vCPUs (AMD EPYC, Intel Xeon).", "HSE06 relaxation, with a search for lower states, in our DFT code, 11 runs (48 atoms): 38 to 1,949 s each on 8 vCPUs (AMD EPYC, Intel Xeon).", "HSE06 band edges of the host in our DFT code, 2 runs (8 atoms): 6 to 7 s each on 16 vCPUs (AMD EPYC, Intel Xeon).", "HSE06 relaxation of the host's own cell in our DFT code (8 atoms): 9 s on 8 vCPUs (AMD EPYC).", "DD-RSH-CAM single point, with a search for lower states, in our DFT code, 2 runs (48 atoms): 159 to 272 s each on 8 vCPUs (AMD EPYC, Intel Xeon).", "DD-RSH-CAM relaxation, with a search for lower states, in our DFT code, 11 runs (48 atoms): 172 to 1,042 s each on 8 vCPUs (AMD EPYC, Intel Xeon).", "DD-RSH-CAM band edges of the host in our DFT code, 2 runs (8 atoms): 9 s each on 16 vCPUs (AMD EPYC).", "DD-RSH-CAM relaxation of the host's own cell in our DFT code (8 atoms): 35 s on 8 vCPUs (Intel Xeon).", "HSE06 single point of a reference in our DFT code, 2 runs (1 atoms): 9 to 14 s each on 8 vCPUs (AMD EPYC).", "r²SCAN single point, with a search for lower states, in our DFT code, 4 runs (48 atoms): 29 to 105 s each on 8 vCPUs (AMD EPYC, Intel Xeon).", "r²SCAN single point of a reference in our DFT code, 2 runs (1 atoms): 7 s each on 8 vCPUs (AMD EPYC, Intel Xeon).", "G₀W₀ of the host in our DFT code (8 atoms): 8 s on 16 vCPUs (AMD EPYC).", "G₀W₀ of a doped supercell in our DFT code (48 atoms): 132 s on 16 vCPUs (Intel Xeon)."]}